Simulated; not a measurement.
{"material": "amorphous SiO₂/largely crystalline HfO₂ with an oxide layer of 75% Sc and 25% Bi", "family": "dipole layers between amorphous silica and largely crystalline hafnia", "design": {"dopant": "Bi", "codopant": "Sc", "share": 75}, "added_cations_1e14_per_cm2": {"Bi": 1.81, "Sc": 5.44}, "method": "Learned potentials made this structure. NEP89 quenched the two films, and PET-MAD relaxed them, and then, with every mass set to 25 u, melted the middle of the stack at 5000 K, held it at 3200 K for 4.5 ps, cooled it to 1400 K in 9 ps and then to 100 K, and relaxed it. r²SCAN at 500 eV (PAW, Γ point, dipole correction) then relaxed it for up to 12 steps, towards 0.12 eV/Å. Atoms tagged 0 stayed where the potentials put them, and those tagged 2 moved as one body. The undoped stacks' and crystalline oxides' values were calculated beforehand in the DFT code, with the same PAW files. A threshold shift is the vacuum step of a blank, which is the same stack with a layer of HfO₂, less this stack's.", "check_against_measurements": "This method missed its check: for six elements, differences between mean shifts were 0.32 V off, where 0.25 was allowed and predicting no change gives 0.44. That supports a large change's direction, and not its size. The other quantities are unchecked. No measured shift was compared for Bi. Measured with Sc alone, in other stacks: −0.05 V for a whole film of its oxide, with fixed charge taken out (Adachi et al., ECS Transactions 11(4), 157, 2007).", "limits": "There is no silicon channel, gate metal or fixed charge, and the layer was put at the interface by hand. The potentials have no explicit long-range electrostatics. PET-MAD's energies favour large dipoles more than r²SCAN's do, so it probably exaggerates differences between layers. The slab's free faces can set its gap. The melt's height is fixed by an assumed volume for each oxide, which the added thickness mostly repeats.", "note": "This is one small glass. Its step scatters from glass to glass by 0.6 to 1.2 V, depending on the layer, so only the mean of many is a prediction. A state's shares are as the DFT code divides it among the atoms, and another division would give other shares.", "zero_of_the_shifts": "The blank only adds HfO₂ to HfO₂, which should shift nothing, yet its vacuum step lies 0.26 ± 0.05 V from that of the stack with no layer, for an unknown cause. So the zero of these shifts is unsure by about that much, and those from the blank were mostly more negative than the measured ones.", "threshold_shift_of_all_cells_V": {"mean": -0.292, "standard_error": 0.066, "cells": 126, "mean_from_the_stack_with_no_layer": -0.022}, "r2SCAN": {"vacuum_step_hafnia_less_silica_eV": -0.538, "slab_gap_eV": 3.75, "highest_filled_state_shares": {"Si": 0.0, "O": 0.84, "Hf": 0.03, "Sc": 0.04, "Bi": 0.08}, "lowest_empty_state_shares": {"Si": 0.0, "O": 0.44, "Hf": 0.49, "Sc": 0.01, "Bi": 0.05}, "threshold_shift_V": -1.062, "largest_force_left_eV_per_angstrom": 0.08, "dopants": {"Bi": {"effective_coordination_number": 3.96, "oxygen_bond_angstrom": 2.257, "share_of_its_oxygens_on_Si": 0.22, "share_of_its_oxygens_on_Hf": 0.67}, "Sc": {"effective_coordination_number": 4.52, "oxygen_bond_angstrom": 2.057, "share_of_its_oxygens_on_Si": 0.42, "share_of_its_oxygens_on_Hf": 0.53}}, "Si_O_Si_bridges": 39, "oxygens_on_one_Si": 17, "O_O_bonds": 0}, "structure_from_the_learned_potentials": {"cell_angstrom": [10.5, 10.5, 29.0], "elements": "Si Si Si Si O Si O O O O O O O O Si O Si O O O O Si Si O Si O Si Si O Si O Si O O Si O O Si Si O Si O O O Si O Si O O O O O O O O Si O O O Si O O O O O O Si O O O Si O O O O Hf Hf Hf O O Hf O Hf O Hf O O Hf O O Hf Hf O O Hf Hf O O Hf Hf O O O O Hf O O Hf O Hf O O Hf O O O O O O O Hf O O O O Hf Hf O O O O O Hf Hf O O O O O O O O Hf Hf O O O Sc Bi Sc O O Sc Sc O Bi O O Sc O Sc O O O", "tags": "10110101010010101001100110010000001010010001110011011111001011010101111012222222211112211112212111111122111221212121221211121121221112221212222211111111111111111111", "positions_angstrom": [[3.768, 0.313, 11.831], [0.029, 0.477, 6.355], [6.159, 2.195, 11.921], [1.408, 1.142, 10.023], [0.359, 4.674, 5.716], [9.965, 3.479, 10.92], [9.82, 3.483, 7.738], [7.254, 0.979, 11.973], [0.684, 6.24, 7.925], [4.586, 4.774, 12.628], [0.181, 1.954, 5.703], [3.672, 9.9, 8.007], [0.058, 7.41, 10.093], [10.15, 7.222, 5.726], [4.661, 3.799, 9.705], [7.643, 7.976, 5.804], [10.367, 5.964, 9.288], [6.54, 6.491, 7.603], [8.519, 3.264, 5.435], [4.437, 10.029, 10.571], [2.425, 6.149, 12.125], [5.299, 6.483, 8.614], [2.772, 0.63, 7.405], [1.043, 3.354, 15.402], [7.658, 0.166, 13.358], [7.267, 3.893, 7.657], [9.726, 9.904, 8.876], [2.476, 3.233, 14.628], [4.418, 3.445, 8.106], [9.18, 8.419, 6.231], [9.658, 9.838, 5.555], [4.358, 3.107, 6.536], [4.987, 6.878, 5.524], [2.139, 1.494, 8.634], [7.791, 4.368, 18.843], [1.559, 10.446, 6.563], [3.4, 9.902, 13.09], [0.732, 6.16, 6.295], [6.57, 6.749, 6.014], [5.178, 7.968, 9.232], [3.713, 6.039, 6.187], [9.44, 8.628, 7.85], [3.912, 6.239, 7.791], [5.675, 2.747, 10.419], [4.012, 9.058, 9.361], [2.252, 3.582, 13.005], [8.556, 4.02, 8.612], [9.779, 0.637, 7.799], [6.274, 10.043, 13.962], [7.399, 4.111, 15.632], [2.232, 6.563, 5.794], [0.249, 2.091, 10.502], [5.403, 5.326, 9.77], [1.261, 8.768, 11.944], [8.566, 3.295, 10.039], [1.251, 8.488, 10.402], [7.074, 5.351, 5.364], [8.817, 5.601, 8.935], [9.672, 3.787, 12.428], [9.993, 3.36, 6.126], [0.336, 4.721, 10.212], [2.414, 0.94, 11.216], [3.708, 4.437, 5.839], [0.818, 9.992, 9.601], [3.584, 1.677, 6.447], [3.641, 4.24, 15.12], [7.146, 3.866, 6.032], [3.28, 4.013, 10.542], [2.67, 8.194, 9.734], [8.873, 9.775, 10.167], [3.058, 4.652, 12.091], [5.812, 2.971, 5.802], [8.086, 2.891, 19.319], [0.654, 6.577, 23.583], [7.658, 6.577, 23.576], [4.157, 10.458, 22.106], [5.906, 2.623, 23.206], [7.657, 10.46, 22.107], [5.907, 4.093, 21.813], [9.409, 6.622, 21.62], [9.406, 2.622, 23.213], [1.044, 0.801, 17.696], [7.417, 2.008, 15.967], [6.915, 5.86, 13.543], [0.214, 9.34, 18.234], [5.908, 6.621, 21.62], [9.408, 4.093, 21.822], [2.654, 7.89, 13.161], [8.328, 1.231, 14.422], [4.136, 5.158, 20.011], [7.875, 9.192, 17.316], [7.657, 5.208, 22.103], [7.653, 3.77, 23.633], [0.729, 0.032, 19.989], [0.657, 5.21, 22.109], [7.522, 6.051, 16.484], [9.58, 6.934, 12.958], [4.261, 7.588, 19.079], [2.384, 4.401, 19.215], [2.35, 1.257, 19.328], [2.201, 5.653, 17.79], [4.34, 9.043, 15.506], [2.404, 1.374, 21.624], [2.406, 9.346, 21.822], [9.714, 1.716, 19.023], [8.91, 10.322, 18.819], [3.365, 2.763, 18.688], [0.655, 10.46, 22.109], [5.909, 1.37, 21.623], [5.722, 6.358, 19.422], [2.403, 6.624, 21.625], [9.288, 2.084, 17.046], [4.157, 5.209, 22.104], [9.241, 6.1, 15.377], [4.158, 6.575, 23.579], [9.401, 7.761, 18.017], [9.406, 9.345, 21.817], [4.158, 3.768, 23.631], [6.383, 4.8, 18.142], [5.908, 9.342, 21.816], [5.582, 4.3, 14.486], [5.581, 2.231, 15.181], [7.74, 5.521, 20.063], [0.656, 1.328, 23.584], [0.65, 5.254, 20.034], [9.737, 6.499, 19.511], [2.407, 2.622, 23.209], [0.667, 7.946, 19.798], [7.655, 9.019, 23.634], [0.654, 9.02, 23.634], [3.631, 10.241, 19.917], [1.575, 7.7, 14.813], [2.682, 8.42, 19.816], [2.406, 7.872, 23.21], [4.157, 9.017, 23.633], [0.657, 3.77, 23.636], [7.628, 8.038, 15.631], [7.657, 1.327, 23.583], [2.152, 8.74, 17.856], [4.156, 1.326, 23.578], [2.407, 4.095, 21.82], [9.406, 1.373, 21.626], [5.907, 7.871, 23.206], [9.406, 7.871, 23.206], [4.653, 7.522, 13.027], [9.767, 9.498, 16.336], [2.829, 1.632, 14.832], [9.691, 7.933, 14.723], [0.383, 1.347, 15.655], [8.814, 8.217, 11.559], [6.875, 0.319, 16.889], [5.612, 6.167, 15.704], [5.787, 8.059, 14.629], [8.833, 5.199, 13.605], [7.246, 7.317, 11.095], [3.043, 7.18, 16.523], [8.939, 5.137, 17.991], [6.847, 7.483, 18.11], [5.867, 6.309, 11.945], [8.72, 9.449, 13.19], [4.497, 0.446, 14.715], [6.634, 3.327, 12.917], [0.885, 2.74, 19.521], [4.737, 1.458, 12.443]]}, "structure_after_r2SCAN": {"cell_angstrom": [10.5, 10.5, 29.0], "elements": "Si Si Si Si O Si O O O O O O O O Si O Si O O O O Si Si O Si O Si Si O Si O Si O O Si O O Si Si O Si O O O Si O Si O O O O O O O O Si O O O Si O O O O O O Si O O O Si O O O O Hf Hf Hf O O Hf O Hf O Hf O O Hf O O Hf Hf O O Hf Hf O O Hf Hf O O O O Hf O O Hf O Hf O O Hf O O O O O O O Hf O O O O Hf Hf O O O O O Hf Hf O O O O O O O O Hf Hf O O O Sc Bi Sc O O Sc Sc O Bi O O Sc O Sc O O O", "tags": "10110101010010101001100110010000001010010001110011011111001011010101111012222222211112211112212111111122111221212121221211121121221112221212222211111111111111111111", "positions_angstrom": [[3.759, 0.3, 11.83], [0.029, 0.477, 6.355], [6.151, 2.169, 11.869], [1.409, 1.124, 10.02], [0.359, 4.674, 5.716], [9.969, 3.446, 10.899], [9.82, 3.483, 7.738], [7.229, 0.941, 11.898], [0.684, 6.24, 7.925], [4.575, 4.731, 12.58], [0.181, 1.954, 5.703], [3.672, 9.9, 8.007], [0.055, 7.401, 10.07], [10.15, 7.222, 5.726], [4.655, 3.786, 9.69], [7.643, 7.976, 5.804], [10.37, 5.948, 9.284], [6.54, 6.491, 7.603], [8.519, 3.264, 5.435], [4.427, 10.032, 10.558], [2.412, 6.11, 12.056], [5.299, 6.483, 8.614], [2.772, 0.63, 7.405], [1.044, 3.279, 15.346], [7.64, 0.125, 13.276], [7.267, 3.893, 7.657], [9.726, 9.904, 8.876], [2.475, 3.172, 14.572], [4.418, 3.445, 8.106], [9.18, 8.419, 6.231], [9.658, 9.838, 5.555], [4.358, 3.107, 6.536], [4.987, 6.878, 5.524], [2.139, 1.494, 8.634], [7.806, 4.246, 18.68], [1.559, 10.446, 6.563], [3.423, 9.856, 13.067], [0.732, 6.16, 6.295], [6.57, 6.749, 6.014], [5.168, 7.971, 9.215], [3.713, 6.039, 6.187], [9.44, 8.628, 7.85], [3.912, 6.239, 7.791], [5.676, 2.727, 10.371], [4.005, 9.056, 9.358], [2.249, 3.537, 12.954], [8.556, 4.02, 8.612], [9.779, 0.637, 7.799], [6.262, 10.002, 13.882], [7.442, 4.058, 15.515], [2.232, 6.563, 5.794], [0.226, 2.054, 10.46], [5.393, 5.313, 9.754], [1.253, 8.755, 11.928], [8.559, 3.292, 10.035], [1.24, 8.478, 10.389], [7.074, 5.351, 5.364], [8.817, 5.601, 8.935], [9.711, 3.7, 12.419], [9.993, 3.36, 6.126], [0.331, 4.697, 10.197], [2.389, 0.912, 11.227], [3.708, 4.437, 5.839], [0.819, 9.98, 9.585], [3.584, 1.677, 6.447], [3.641, 4.179, 15.061], [7.146, 3.866, 6.032], [3.265, 3.981, 10.503], [2.663, 8.188, 9.728], [8.864, 9.773, 10.153], [3.047, 4.615, 12.05], [5.812, 2.971, 5.802], [8.114, 2.774, 19.164], [0.669, 6.441, 23.401], [7.672, 6.44, 23.394], [4.172, 10.322, 21.923], [5.921, 2.486, 23.024], [7.671, 10.324, 21.925], [5.921, 3.957, 21.631], [9.423, 6.485, 21.438], [9.42, 2.486, 23.03], [1.043, 0.68, 17.529], [7.432, 1.961, 15.89], [6.923, 5.834, 13.476], [0.208, 9.215, 18.077], [5.922, 6.484, 21.438], [9.422, 3.957, 21.639], [2.659, 7.847, 13.102], [8.318, 1.193, 14.328], [4.153, 5.003, 19.832], [7.846, 9.128, 17.21], [7.672, 5.072, 21.92], [7.667, 3.634, 23.451], [0.748, -0.095, 19.811], [0.672, 5.074, 21.926], [7.56, 5.997, 16.38], [9.548, 6.874, 12.859], [4.231, 7.416, 18.888], [2.4, 4.251, 19.034], [2.385, 1.119, 19.137], [2.198, 5.542, 17.648], [4.384, 8.995, 15.483], [2.418, 1.237, 21.441], [2.42, 9.21, 21.64], [9.748, 1.595, 18.901], [8.913, 10.22, 18.682], [3.368, 2.618, 18.439], [0.669, 10.324, 21.926], [5.923, 1.234, 21.44], [5.726, 6.221, 19.264], [2.417, 6.488, 21.442], [9.314, 1.991, 16.91], [4.171, 5.072, 21.922], [9.268, 6.059, 15.282], [4.173, 6.439, 23.396], [9.366, 7.658, 17.873], [9.42, 9.208, 21.634], [4.172, 3.631, 23.449], [6.398, 4.679, 17.982], [5.922, 9.206, 21.634], [5.58, 4.256, 14.429], [5.598, 2.19, 15.107], [7.752, 5.394, 19.892], [0.67, 1.191, 23.401], [0.658, 5.115, 19.853], [9.757, 6.369, 19.338], [2.421, 2.486, 23.026], [0.667, 7.816, 19.628], [7.67, 8.882, 23.451], [0.668, 8.884, 23.452], [3.654, 10.096, 19.742], [1.596, 7.631, 14.742], [2.681, 8.281, 19.65], [2.42, 7.736, 23.028], [4.172, 8.881, 23.45], [0.671, 3.634, 23.454], [7.644, 7.98, 15.524], [7.671, 1.191, 23.4], [2.152, 8.623, 17.702], [4.17, 1.189, 23.395], [2.421, 3.958, 21.637], [9.42, 1.237, 21.444], [5.921, 7.734, 23.024], [9.42, 7.735, 23.024], [4.648, 7.468, 12.972], [9.752, 9.429, 16.203], [2.837, 1.573, 14.76], [9.684, 7.891, 14.622], [0.37, 1.268, 15.508], [8.77, 8.168, 11.488], [6.86, 0.263, 16.772], [5.635, 6.11, 15.624], [5.805, 8.015, 14.552], [8.829, 5.133, 13.542], [7.203, 7.286, 10.994], [3.098, 7.081, 16.428], [8.956, 5.013, 17.831], [6.834, 7.411, 18.009], [5.869, 6.255, 11.891], [8.693, 9.405, 13.112], [4.52, 0.406, 14.716], [6.645, 3.309, 12.848], [0.931, 2.599, 19.387], [4.726, 1.461, 12.404]]}, "run_times": ["melt and quench of 2 cells with the learned potential PET-MAD, 64 runs (164 atoms): 3,296 to 5,388 s each on 4 vCPUs (AMD EPYC).", "r²SCAN relaxation, 126 runs (164 atoms): 92 to 1,962 s each on 16 vCPUs (AMD EPYC, Intel Xeon).", "HSE06 single point, 4 runs (164 atoms): 405 to 858 s each on 16 vCPUs (AMD EPYC, Intel Xeon)."]}